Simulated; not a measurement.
{"formula": "Ba3Sb", "space_group": "Pnma", "property": "magnetic moments under pressure", "method": {"name": "r²SCAN+rVV10, from cells of slightly less and more volume with the shape and atoms relaxed, at 0 K", "program": "dft", "known_error": "In our tests of r²SCAN on three strongly magnetic metals, the net moment's fall with pressure was within 12% of the measured one in two of them, but three times too small in YFe₂, and in 29 crystals whose d ln m/d ln V was 1 or more, another meta-GGA found no magnetic order in half, and typically differed by a factor of two in the rest."}, "notes": ["The values leave out spin–orbit coupling."], "caution": "The crystal's structure or ground state is in some doubt; see the notes after the results.", "values": {"log_moment_slope_with_log_volume": 0.28, "hydrostatic_bulk_modulus_GPa": 15.6}, "structure": {"cell": {"a": 9.21, "b": 11.096, "c": 7.595}, "sites": [["Ba", "4c", 0.0256, 0.25, 0.1316], ["Ba", "8d", 0.1707, 0.0555, 0.651], ["Sb", "4c", 0.3721, 0.25, 0.9274]], "relaxed_in": "r²SCAN+rVV10", "starting_structure": "a calculated one from the Alexandria database"}, "ground_state": {"method": "r²SCAN+rVV10", "program": "dft", "energy_above_hull_meV_per_atom": 40, "magnetic_order": "antiferromagnetic", "kind_of_order_is_decided_in_this_method": false}, "notes_on_the_results": {"notes": ["With 2% less and more volume (steps of 0.02 in ln V), and the shape and atoms relaxed, in the same magnetic order, the pressure changes by +0.32 and −0.30 GPa, which is a bulk modulus of 15.6 GPa. Each 1% of volume changes a by 0.12%, b by 0.38% and c by 0.50%.", "The integral of the spin density's size, which is 0.49 μB per atom, changes by −0.63% when squeezed and by +0.48% when stretched, so d ln m/d ln V is 0.28.", "The remaining notes are on the crystal's structure and ground state.", "The magnetic order is undecided, since the lowest states are too close to rank with confidence. DFT often gives a metal weak moments that the real one lacks, so this one's may not be real.", "In its magnetic order, a distortion shifts atoms by up to 0.04 Å, which is averaged out in the structure that is given."]}, "run_times": {"this_property": ["r²SCAN+rVV10 relaxation in a fixed cell, 7 runs (16 atoms, 120 k-points, spin-polarised): from 3.2 min (3 steps) to 27 min (4 steps) on 16 vCPUs, summing to 91 min."]}}